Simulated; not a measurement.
{"formula": "Cs3Mg2SnCl9", "space_group": "P-3m1", "property": "relaxed structure and formation energy", "method": {"name": "r²SCAN+rVV10", "program": "dft"}, "notes": ["A learned potential took the relaxation's first steps, and DFT finished it. No distortion of lower symmetry was looked for, except any that an order of spins or orbitals brings, so the crystal may be unstable against one.", "The values with spin–orbit coupling rest on a further run, with no atom moved. All the others leave it out.", "The hull is built from a list of measured and predicted phases of these elements, in the same method. Most of those were relaxed by a learned potential and then loosely by DFT, which in a few left the potential's cell as it was.", "A label such as Cs1 counts that element's sites, in the structure's order.", "The formation energy is relative to bcc Cs, hcp Mg, grey Sn and Cl₂ molecules.", "Our list of phases has no other structure of this formula, so none was compared.", "The gap of a halide in r²SCAN+rVV10 is typically 25 to 35% too narrow, by our tests."], "values": {"formation_energy_eV_per_atom": -2.123, "energy_above_hull_meV_per_atom": 19, "cohesive_energy_eV_per_atom": 3.54, "band_gap_eV": 3.54, "gap_is_direct": false, "least_direct_gap_eV": 3.93, "density_g_per_cm3": 3.49, "volume_Å3_per_atom": 28.07, "magnetic_order": "none", "formation_energy_with_spin_orbit_eV_per_atom": -2.121, "band_gap_with_spin_orbit_eV": 3.46, "least_direct_gap_with_spin_orbit_eV": 3.87, "dimensions_of_bonding": 3, "is_polar": false, "nearest_neighbours_Å": {"Mg–Cl": 2.5, "Sn–Cl": 2.78, "Cs–Cl": 3.64}, "neighbours": {"Cs1": "12 Cl (6 at 3.64 and 6 at 3.67 Å) [CsCl₁₂ cuboctahedron]", "Cs2": "12 Cl (6 at 3.67, 3 at 3.69 and 3 at 3.74 Å) [CsCl₁₂ cuboctahedron]", "Mg": "6 Cl (3 at 2.50 and 3 at 2.53 Å) [MgCl₆ octahedron]", "Sn": "6 Cl at 2.78 Å [SnCl₆ octahedron]", "Cl1": "2 Mg at 2.53 Å (180° apart) and 4 Cs (2 at 3.67 and 2 at 3.69 Å)", "Cl2": "1 Mg at 2.50 Å, 1 Sn at 2.78 Å and 4 Cs (1 at 3.64, 2 at 3.67 and 1 at 3.74 Å)"}, "lowest_mixture_of_other_formulas": [{"formula": "CsMgCl3", "space_group": "P6_3/mmc", "share_of_atoms": 0.667, "formation_energy_eV_per_atom": -2.352, "structure_is_from": "the Materials Project"}, {"formula": "CsSnCl3", "space_group": "P2_1/c", "share_of_atoms": 0.333, "formation_energy_eV_per_atom": -1.724, "structure_is_from": "the Materials Project"}], "energy_above_that_mixture_meV_per_atom": 19}, "structure": {"cell": {"a": 7.333, "c": 9.043}, "sites": [["Cs", "1a", 0, 0, 0], ["Cs", "2d", "1/3", "2/3", 0.3336], ["Mg", "2d", "1/3", "2/3", 0.8475], ["Sn", "1b", 0, 0, 0.5], ["Cl", "3e", 0.5, 0, 0], ["Cl", "6i", 0.1756, 0.8244, 0.6826]], "relaxed_in": "r²SCAN+rVV10", "before_relaxation": {"source": "a calculated one from the Alexandria database", "space_group": "P-3m1", "cell": {"a": 7.474, "c": 9.206}, "sites": [["Cs", "1a", 0, 0, 0], ["Cs", "2d", "1/3", "2/3", 0.3313], ["Mg", "2d", "1/3", "2/3", 0.8458], ["Sn", "1b", 0, 0, 0.5], ["Cl", "3e", 0.5, 0, 0], ["Cl", "6i", 0.1757, 0.8243, 0.682]]}}, "notes_on_the_results": {"notes": ["Through its 6 Cl, Mg shares corners with 3 Mg (Mg–Cl–Mg 180°) and 3 Sn. Through its 6 Cl, Sn shares corners with 6 Mg. That count leaves out Cs.", "No moments survive from a start with parallel spins.", "The band gap is indirect, from H to A. The least direct gap lies at M."], "on_the_method": {"known_error": "On compounds with a large volume per atom in our tests, it missed measured formation enthalpies by 0.06 eV per atom and volumes by 1.7% on average. Its competing phases and elements may have used any of our builds. Put on one zero, their energies agreed within 0.13 meV per atom in nine of ten, but about one magnetic run in fifty ended in another state."}}, "run_times": {"relaxation_and_ground_state": ["The learned potential PET-MAD, first guess at the structure, which DFT may not use (15 atoms): 14 s on 4 vCPUs (Intel Xeon).", "r²SCAN+rVV10 single point, 3 runs (15 atoms): from 13 s (100 k-points) to 25 s (18 k-points, spin-polarised) on 4 vCPUs (Intel Xeon), summing to 54 s.", "r²SCAN+rVV10 relaxation (15 atoms, 18 k-points, 4 steps): 25 s on 4 vCPUs (Intel Xeon).", "r²SCAN+rVV10 single point with band energies (15 atoms, 36 k-points, bands at 25 k-points): 11 s on 16 vCPUs (Intel Xeon).", "r²SCAN+rVV10 single point with band energies (15 atoms, 36 k-points, bands at 11 k-points): 22 s on 4 vCPUs (Intel Xeon).", "r²SCAN+rVV10+SOC single point with band energies (15 atoms, 18 k-points, bands at 8 k-points): 18 s on 16 vCPUs (Intel Xeon).", "Together these used 15 vCPU-minutes."]}}